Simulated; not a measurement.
{"formula": "Rh7Al", "space_group": "Fm-3m", "property": "relaxed structure and formation energy", "method": {"name": "r²SCAN", "program": "dft", "known_error": "On alloys and other crystals with few anions or none in our tests, it missed measured formation enthalpies by 0.05 eV per atom and volumes by 1.5% on average. Its competing phases and elements may have used one too. Put on one zero, their energies agreed within 0.13 meV per atom in nine of ten, but about one magnetic run in fifty ended in another state."}, "notes": ["A learned potential took the relaxation's first steps, and DFT finished it. No distortion of lower symmetry was looked for, except any that an order of spins or orbitals brings, so the crystal may be unstable against one.", "The hull is built from a list of measured and predicted phases of these elements, in the same method. Most of those were relaxed by a learned potential and then loosely by DFT, which in a few left the potential's cell as it was.", "In our tests the cohesive energies of 22 transition metals missed by 0.4 eV per atom on average, and a compound carries its elements' errors in proportion.", "The states at the Fermi level are averaged over about 0.1 eV.", "A label such as Rh1 counts that element's sites, in the structure's order.", "The formation energy is relative to fcc Rh and fcc Al.", "Our list of phases has no other structure of this formula, so none was compared."], "structure": {"cell": {"a": 7.59}, "sites": [["Rh", "4a", 0, 0, 0], ["Rh", "24d", 0, 0.25, 0.25], ["Al", "4b", 0.5, 0.5, 0.5]], "relaxed_in": "r²SCAN", "before_relaxation": {"source": "a calculated one from the Alexandria database", "space_group": "Fm-3m", "cell": {"a": 7.664}, "sites": [["Rh", "4a", 0, 0, 0], ["Rh", "24d", 0, 0.25, 0.25], ["Al", "4b", 0.5, 0.5, 0.5]]}}, "values": {"formation_energy_eV_per_atom": -0.284, "energy_above_hull_meV_per_atom": 8, "cohesive_energy_eV_per_atom": 5.49, "band_gap_eV": 0.0, "states_at_fermi_level_per_eV_per_atom": 0.88, "unenhanced_sommerfeld_coefficient_mJ_per_K2_per_mol_of_atoms": 2.08, "density_g_per_cm3": 11.35, "volume_Å3_per_atom": 13.67, "magnetic_order": "none", "dimensions_of_bonding": 3, "is_polar": false, "nearest_neighbours_Å": {"Rh–Al": 2.68, "Rh–Rh": 2.68}, "neighbours": {"Rh1": "12 Rh at 2.68 Å [cuboctahedron]", "Rh2": "10 Rh at 2.68 Å and 2 Al at 2.68 Å [cuboctahedron]", "Al": "12 Rh at 2.68 Å [cuboctahedron]"}, "lowest_mixture_of_other_formulas": [{"formula": "Rh", "share_of_atoms": 0.75}, {"formula": "RhAl", "space_group": "Pm-3m", "share_of_atoms": 0.25, "formation_energy_eV_per_atom": -1.167, "structure_is_from": "the Materials Project"}], "energy_above_that_mixture_meV_per_atom": 8}, "notes_on_the_results": {"notes": ["The relaxed crystal is itself among the listed phases, one from Alexandria.", "No lower state came from starting with parallel or opposed spins."]}, "run_times": {"relaxation_and_ground_state": ["The learned potential PET-MAD, first guess at the structure, which DFT may not use (8 atoms): 12 s on 4 vCPUs (AMD EPYC).", "r²SCAN single point, 13 runs: from 4 s (8 atoms, 7×7×7 k-mesh, light settings) to 32 s (16 atoms, 216 k-points, spin-polarised, light settings) on 4 vCPUs (AMD EPYC), summing to 2.0 min.", "r²SCAN single point, 2 runs (16 atoms, spin-polarised, light settings): 10 s (216 k-points) and 11 s (256 k-points) on 16 vCPUs (AMD EPYC).", "r²SCAN relaxation (8 atoms, 7×7×7 k-mesh, 5 steps): 9 s on 4 vCPUs (AMD EPYC).", "r²SCAN single point with band energies (8 atoms, 432 k-points, bands at 72 k-points): 13 s on 4 vCPUs (AMD EPYC).", "Together these used 16 vCPU-minutes."]}}